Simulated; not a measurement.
{"material": "amorphous Si₈₈C₇H₅ at 2.243 g/cm³", "nominal_atomic_percent": {"C": 7.0, "H": 5.0, "Si": 88.0}, "how_its_cells_were_made": "Learned potentials (NEPs) cooled 6 melts of about 105 atoms (starting temperature 2200 to 2500 K) at 4.9 to 330 K/ps, at the stated density. Of several coolings of each, the amorphous one of lowest energy was annealed by the learned potential PET-MAD. The amorphous ones were 5 from NEP89 and 1 from the NEP fitted to PBEsol. VASP, in r²SCAN+rVV10 without spin, then relaxed each glass's atoms at 0 K. Springs hindered gas molecules from forming while it was hot. The density is an input. So fast a quench leaves far more dangling bonds than a real film has, and the composition may really crystallise or unmix.", "cell": "Number 3 of 6. One cell's values scatter about the glass's.", "atoms_in_the_cell": {"C": 7, "H": 6, "Si": 93}, "structure": {"method": "A learned potential's quench, last relaxed in r²SCAN+rVV10 by our DFT code.", "cubic_cell_side_angstrom": 12.6, "positions_angstrom": {"C": [[5.64, 9.49, 12.47], [9.27, 1.05, 5.95], [4.41, 4.56, 7.71], [1.6, 12.49, 12.43], [2.26, 2.27, 7.24], [6.15, 6.34, 12.26], [3.89, 2.48, 9.85]], "H": [[1.58, 7.25, 3.77], [8.2, 10.31, 0.33], [9.6, 2.59, 3.64], [11.97, 8.79, 3.56], [12.15, 2.42, 1.59], [0.42, 6.55, 2.15]], "Si": [[2.61, 7.94, 2.93], [4.42, 2.48, 3.08], [2.62, 1.45, 12.56], [8.25, 7.64, 1.93], [3.61, 0.66, 9.47], [1.6, 11.42, 6.36], [1.62, 0.66, 7.87], [7.25, 9.64, 7.66], [11.81, 0.67, 8.49], [4.34, 7.61, 6.48], [6.73, 5.95, 1.46], [9.52, 3.53, 10.31], [9.66, 3.53, 0.02], [10.77, 0.85, 4.68], [9.18, 7.52, 4.17], [10.94, 5.5, 0.03], [3.31, 4.59, 0.16], [7.93, 12.59, 8.97], [7.77, 2.3, 9.29], [5.53, 1.13, 6.26], [9.33, 9.94, 4.43], [5.61, 5.99, 3.63], [5.32, 4.75, 11.55], [6.09, 11.17, 2.43], [7.58, 0.4, 5.25], [4.82, 7.75, 12.2], [5.34, 10.19, 4.39], [12.47, 7.67, 7.41], [5.26, 10.18, 8.78], [5.54, 12.47, 8.32], [4.99, 5.47, 9.3], [0.97, 5.53, 7.25], [10.5, 4.04, 7.49], [2.19, 2.44, 5.41], [12.0, 5.47, 2.11], [7.36, 10.64, 5.55], [2.99, 6.86, 0.82], [9.73, 12.49, 7.39], [6.27, 2.0, 1.67], [0.88, 10.39, 9.93], [9.47, 5.57, 8.98], [11.65, 11.76, 10.25], [11.08, 7.43, 9.38], [10.22, 8.12, 6.68], [3.46, 3.1, 8.21], [3.66, 7.36, 10.07], [3.99, 4.3, 4.58], [12.27, 12.48, 12.45], [12.41, 6.02, 10.83], [7.23, 6.26, 9.0], [8.26, 10.39, 9.74], [7.44, 7.26, 11.13], [10.99, 9.25, 12.5], [3.22, 11.23, 4.61], [12.53, 2.56, 4.69], [0.74, 4.3, 9.48], [1.71, 7.2, 11.51], [1.29, 9.55, 7.81], [5.65, 2.52, 10.65], [2.01, 10.23, 2.83], [3.28, 5.56, 6.52], [3.45, 8.84, 8.24], [7.58, 4.1, 5.6], [12.11, 11.52, 5.23], [5.39, 3.57, 6.29], [6.42, 9.43, 10.75], [10.91, 1.66, 0.81], [3.79, 0.89, 4.64], [2.29, 10.87, 0.59], [9.87, 0.23, 2.45], [8.83, 3.89, 3.6], [10.47, 10.43, 6.48], [11.13, 11.05, 1.45], [0.83, 9.28, 11.98], [2.62, 2.95, 1.71], [8.76, 2.64, 6.95], [10.55, 5.58, 3.96], [11.51, 2.86, 9.22], [11.9, 4.61, 5.74], [7.14, 9.58, 1.11], [5.07, 0.92, 12.43], [2.45, 3.24, 10.93], [6.64, 7.48, 7.11], [2.4, 11.86, 10.8], [12.32, 10.23, 3.29], [10.43, 9.72, 10.27], [4.58, 8.01, 4.17], [9.5, 7.37, 12.6], [7.5, 0.39, 2.87], [7.78, 3.84, 1.47], [0.47, 3.41, 2.56], [7.41, 6.38, 5.21], [4.74, 11.12, 0.43]]}}, "density": {"method": "It's an input.", "g_per_cm3": 2.24}, "pressure": {"method": "The static pressure at that density, in r²SCAN+rVV10 by our DFT code.", "known_error": "It was within 1.5 GPa of VASP's in 19 films. It depends on the quench, and isn't a prediction of a deposited film's stress.", "gpa": -1.7}, "thermal_conductivity": {"method": "Calculated by the harmonic theory of Allen and Feldman, in r²SCAN+rVV10 without spin, by our plane-wave PAW DFT code. That relaxed the cell's atoms again at its volume, to 0.003 eV/Å, and found its force constants by perturbation theory, at 500 eV and the k-point (¼, ¼, ¼). They were interpolated to 4×4×4 wavevectors. The long-ranged forces of the Born charges are left out in this cell, where the filled and empty levels at that k-point, which may be a defect's, lie within 0.5 eV, and the levels there are smeared by 0.05 eV. A mode's diffusivity sums its couplings to the others by the heat flux, and we gave that sum's delta function a Gaussian's standard deviation of 1.1 meV, which is four spacings of the lower half of the modes. The modes have Bose–Einstein statistics, and the structure is frozen at every temperature. Anharmonicity, the long free paths of sound waves, any electrons' heat and a film's interfaces are left out.", "known_error": "It failed its check, and can read far too low. For 17 films of silicon nitride, silicon and carbon at room temperature, it gave a median 0.7 of the measured value, and 0.4 to 1.0 for eight in ten. It told them apart no better than one constant does. Hydrogenated silicon came out at a third of the measured value, and a bulk diamond-like carbon at under a tenth. Three carbon films read 0.8 to 1.5 at room temperature, and 0.4 to 0.9 at 100 K.", "cautions": ["Some of these results are doubtful; see the notes after them."], "at_300_k_w_per_m_k": 0.719, "along_x_y_and_z_at_300_k_w_per_m_k": [0.719, 0.747, 0.69], "by_temperature_w_per_m_k": {"100 K": 0.431, "150 K": 0.568, "200 K": 0.645, "250 K": 0.69, "300 K": 0.719, "400 K": 0.749, "500 K": 0.765, "600 K": 0.774}, "notes_on_the_results": {"cautions": ["In this cell, halving or doubling the Gaussian changes the value at 100 K by 16%."]}}, "run_times": ["r²SCAN+rVV10 relaxation, perturbation theory and Allen–Feldman sums in our DFT code (106 atoms): 1,975 s on 16 vCPUs (AMD EPYC)."]}